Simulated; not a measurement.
{"formula": "MnFeSi", "space_group": "P-62m", "property": "Raman spectrum", "method": {"name": "harmonic modes at Γ, from force constants by displacements in r²SCAN", "program": "The DFT code, with our own scripts for the modes and their symmetries", "known_error": "In our tests on 8 metals, half of 23 measured Raman lines were met within 2.1%, but three were 13 to 15% off."}, "notes": ["Only a few kinds of bond are examined in naming a mode's motion, so it may also stretch others.", "The lines' areas aren't calculated.", "Scattering by magnons is left out.", "The k-points can move a metal's low modes far: in our tests a denser mesh raised one by half in one metal, and made a large imaginary one real in another.", "The remaining notes are on the crystal's structure and ground state.", "r²SCAN puts the magnetic metals Cr, Fe and Co too low in energy beside many of their compounds, so one that has been made can seem unstable, most of all where that element is among its competing phases.", "r²SCAN can give a metal moments that are too large, or that the real one lacks, and can choose the wrong order.", "r²SCAN's large moments on Mn made several metals' volumes over 5% too large in our tests."], "caution": "Some of these results are doubtful; see the notes after them.", "values": {"lines_allowed_by_symmetry": 10, "strongest_line_cm-1": null, "strongest_line_percent_of_area": null, "strongest_line_efficiency_1e-9_per_cm_per_sr": null, "total_efficiency_1e-9_per_cm_per_sr": null, "lines": [{"frequency_cm-1": 138, "symmetry": "E′", "kinetic_energy_and_motion": "Mn 78%"}, {"frequency_cm-1": 187, "symmetry": "E″", "kinetic_energy_and_motion": "Mn 93%"}, {"frequency_cm-1": 194, "symmetry": "A1′", "kinetic_energy_and_motion": "Mn 99%"}, {"frequency_cm-1": 212, "symmetry": "E″", "kinetic_energy_and_motion": "Fe 93%"}, {"frequency_cm-1": 217, "symmetry": "E′", "kinetic_energy_and_motion": "Fe 64%, Si 22%"}, {"frequency_cm-1": 248, "symmetry": "E′", "kinetic_energy_and_motion": "Fe 50%, Mn 44%"}, {"frequency_cm-1": 274, "symmetry": "A1′", "kinetic_energy_and_motion": "Fe 99%; stretches Fe–Si"}, {"frequency_cm-1": 368, "symmetry": "E′", "kinetic_energy_and_motion": "Si 78%, Mn 18%; stretches Fe–Si"}, {"frequency_cm-1": 379, "symmetry": "E′", "kinetic_energy_and_motion": "Si 83%, Fe 15%; stretches Fe–Si"}, {"frequency_cm-1": 413, "symmetry": "E′", "kinetic_energy_and_motion": "Si 78%, Fe 18%; stretches Fe–Si"}], "optical_modes_by_where_symmetry_allows_them": {"Raman": "2A1′ + 2E″", "infrared": "3A2″", "Raman and infrared": "6E′", "neither Raman nor infrared": "A1″ + 2A2′"}}, "structure": {"cell": {"a": 6.389, "c": 3.075}, "sites": [["Mn", "3f", 0.3907, 0, 0], ["Fe", "3g", 0.7318, 0, 0.5], ["Si", "1a", 0, 0, 0], ["Si", "2d", "1/3", "2/3", 0.5]], "relaxed_in": "r²SCAN", "starting_structure": "a calculated one from the Open Quantum Materials Database"}, "ground_state": {"method": "r²SCAN", "program": "dft", "energy_above_hull_meV_per_atom": 12, "magnetic_order": "ferromagnetic"}, "notes_on_the_results": {"notes": ["In r²SCAN the crystal has no gap, so any laser would be in resonance.", "A separate calculation of its harmonic spectrum, by frozen waves, found no imaginary mode at its own wavevectors.", "The remaining notes are on the crystal's structure and ground state.", "The crystal lies 12 meV per atom above another structure of this formula, one built by analogy with a form of MnNiSi, in space group Pnma."]}, "run_times": {"this_property": ["r²SCAN finite-difference Γ-point phonons with their ground state (9 atoms, 1,024 k-points, spin-polarised): 11 min on 16 vCPUs (Intel Xeon)."]}}